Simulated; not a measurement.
{"fragment": "MoO2(CH3)Br", "formula": "MoCH3O2Br", "face": "Mo(111)", "about": "Part of a network of reactions for the thermal atomic layer deposition of Mo on itself. The slab was cut from the crystal at rev-vdW-DF2's lattice (a = 3.149 Å), and is 9.7 Å thick, with its lowest 50% of atoms held. In rev-vdW-DF2 its surface energy is 8% above that of the lowest face that was tried, (110). In rev-vdW-DF2's tests of this slab with Cl, CO and an adatom, a finer k-mesh than the energies' moved an energy of adsorption by up to 0.03 eV (1.5%), a wider cell (where the site was the same) by 0.010 eV (0.6%), and more held layers by 0.06 eV (3.7%), where the percentages are of those energies' mean size.", "method": "Plane-wave PAW DFT. rev-vdW-DF2 made the structures and vibrations, from starts that learned potentials proposed, and r²SCAN+rVV10, optB88-vdW and RPBE are single points on those structures. optB88-vdW is close kin to rev-vdW-DF2, so their agreement shows little, and RPBE has no dispersion, so it binds large fragments too weakly. A star marks what is adsorbed. Each fragment is alone in its cell on a clean face, where a film that grows is crowded and rough. Energies are electronic, with no zero-point energy unless they say so. The slab is Mo84, with its lowest 42 atoms held, in a cell of 1.20 nm² by 25 Å, with a dipole correction. Its k-mesh is 2×2 shifted for structures and 3×3 shifted for energies, which are extrapolated from a Gaussian smearing of 0.2 eV. Each energy had a search for lower electronic states. rev-vdW-DF2's also tested for a magnet, and the other methods have spin only where it found one. Free molecules and solids were relaxed in rev-vdW-DF2 too, in cells and meshes of their own, and each method has one cutoff for them and the slab. Atoms count as bonded within 1.22 times the sum of their covalent radii plus 0.1 Å, and hollows of different stacking aren't told apart. Wavenumbers are with the slab held still, so by the reduced mass the stretch of a bond to one of its atoms is too low, by up to about half where that atom is much the lighter.", "search": "The learned potential PET-MAD relaxed 112 starts, which were made by docking it at random sites. It then tried 96 changes to the lowest. Another learned potential relaxed 144 more starts. DFT relaxed 5 of the proposed structures.", "known_errors": ["Against 9 binding energies of H, O and small molecules on Ru, Rh and Ir, derived from measurements, the mean absolute error was 0.33 eV (29% of the mean size) in rev-vdW-DF2, 0.49 (43%) in r²SCAN+rVV10, 0.33 (29%) in optB88-vdW and 0.29 (25%) in RPBE. In rev-vdW-DF2, all of them were too strong. RPBE's error is mostly that of NH₃ and two alkanes, which it binds too weakly or not at all. In rev-vdW-DF2, 7 differences between them of over 0.2 eV (0.61 on average) were 25% off, and 100% had the right sign. So rev-vdW-DF2 missed our pass mark (0.2 eV and 25%, with differences under 50% off and 85% right in sign). Trends between faces are barely tested. No measured case had a halogen, a precursor or a large ligand, or was on Mo or a compound.", "In all 26 whole reactions that were checked against tabulated enthalpies (of metal halides, carbonyls and RuO₄), all four methods put the way from the gaseous precursor to the film too far uphill, by a mean 1.6 to 1.9 eV a molecule (47% to 57% of the mean size). Their spread doesn't show this error, and how it's shared among the steps is unknown.", "A random 75 early fragments were searched again, about three times as hard and from another seed. In rev-vdW-DF2 that found a state over 0.1 eV lower (3% of a mean formation energy) in 6 of them, by at most 0.8 eV. The larger ones among them had had about 50 to 65 starts on PET-MAD, where later ones have 112."], "first_starts_that_became_something_else_on_PET-MAD": {"MoO2(CH3)* + Br*": 68, "MoO2Br* + CH3*": 4, "MoO2* + CH3* + Br*": 1}, "formation_energy_eV": {"reaction": "Mo(solid) + HBr(g) + CH4(g) + 2 H2O(g) → MoO2(CH3)Br* + 3 H2(g)", "rev-vdW-DF2": -4.96, "r²SCAN+rVV10": -5.37, "optB88-vdW": -5.13, "RPBE": -3.23, "range": "2.14 eV, 46% of their mean size (0.41 eV without RPBE)", "signs": "agree"}, "in_rev-vdW-DF2": {"bonded": "Mo to 7 Mo; Br to 1 Mo; C to 2 Mo; O to 2 Mo (×2)", "bonds_to_the_slab_Å": {"Mo1–Mo(s)": [2.5, 2.75, 2.81, 2.86, 2.97, 2.99, 3.12], "Br2–Mo(s)": [2.52], "C3–Mo(s)": [2.35, 2.48], "O7–Mo(s)": [2.0, 2.12], "O8–Mo(s)": [2.04, 2.08]}, "own_bonds_Å": {"Mo1–Br2": 2.74, "Mo1–C3": 2.51, "C3–H4": 1.12, "C3–H5": 1.11, "C3–H6": 1.12, "Mo1–O7": 2.04, "Mo1–O8": 2.03}, "bader_charge_e": -2.16, "bader_charges_e": {"Mo1": 0.94, "Br2": -0.47, "C3": -0.48, "H4": -0.01, "H5": -0.01, "H6": 0.02, "O7": -1.08, "O8": -1.06}, "work_function_eV": {"clean": 4.27, "with_it": 4.41}, "d_band_centre_of_the_bonded_atoms_when_clean_eV": -0.17, "largest_move_of_a_slab_atom_Å": 0.27, "wavenumbers_cm-1": "57 82 142 153 168 182 202 210 302 331 363 382 411 413 421 526 540 547 1180 1311 1324 2720 2789 2825", "poses_and_their_eV_above_it_on_the_structures_mesh": [["Mo to 7 Mo; Br to 1 Mo; C to 2 Mo; O to 2 Mo (×2)", 0.0], ["Mo to 7 Mo; Br to 2 Mo; C to 2 Mo; H to 1 Mo; O to 2 Mo; O to 1 Mo", 0.03], ["Mo to 7 Mo; Br to 2 Mo; C to 1 Mo; O to 2 Mo (×2)", 0.11], ["Mo to 7 Mo; Br to 2 Mo; C to 2 Mo; O to 2 Mo; O to 1 Mo", 0.14]], "structure_Å": "Mo1 0.00 0.00 0.96; Br2 2.15 -0.35 2.62; C3 -2.38 -0.25 1.72; H4 -1.65 0.06 2.52; H5 -3.19 0.51 1.78; H6 -2.83 -1.20 2.11; O7 0.53 1.95 1.24; O8 -0.14 -2.01 1.24; Mo(s) -0.07 0.03 -1.54; Mo(s) 1.60 1.98 -0.59; Mo(s) -2.63 0.54 -0.62; Mo(s) 0.75 -2.42 -0.59; Mo(s) -1.83 -1.87 0.10; Mo(s) -0.98 2.53 0.07; Mo(s) 2.65 -0.45 0.15"}, "run_times": ["a search for a fragment's poses with the learned potential PET-MAD (92 atoms): 668 s on 16 vCPUs (AMD EPYC).", "relaxations with a learned potential, and not DFT (92 atoms): 19 s on one shared H100.", "rev-vdW-DF2 relaxation of a slab, 6 runs (84 to 92 atoms): 71 to 467 s each on 16 vCPUs (AMD EPYC, Intel Xeon).", "rev-vdW-DF2 single point on a slab, with a search for lower electronic states, 4 runs (84 to 92 atoms): 55 to 1,502 s each on 16 vCPUs (AMD EPYC, Intel Xeon).", "r²SCAN+rVV10 single point on a slab, with a search for lower electronic states, 2 runs (84 to 92 atoms): 183 to 229 s each on 16 vCPUs (AMD EPYC, Intel Xeon).", "optB88-vdW single point on a slab, with a search for lower electronic states, 2 runs (84 to 92 atoms): 81 to 290 s each on 16 vCPUs (Intel Xeon).", "RPBE single point on a slab, with a search for lower electronic states, 2 runs (84 to 92 atoms): 152 to 168 s each on 16 vCPUs (Intel Xeon).", "rev-vdW-DF2 force constants of an adsorbate by finite differences in the DFT code, 2 runs (92 atoms): 1,124 to 1,620 s each on 16 vCPUs (Intel Xeon)."]}